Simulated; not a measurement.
{"formula": "Li4TiTe3O12", "space_group": "P2", "property": "electric field gradients and quadrupole couplings", "method": {"name": "r²SCAN", "program": "dft", "known_error": "In our tests on 74 crystals, 83 quadrupole couplings of various elements lay typically 10% from the measured ones, and within 25% four times in five, though small ones can be far off."}, "notes": ["The gradients are for atoms at rest. Vzz is the tensor's principal value of largest size. A coupling is the size of eQVzz/h, for the isotope's tabulated quadrupole moment Q (Stone, IAEA, INDC(NDS)-0833, 2021). A site's number counts its element's sites in the structure's order.", "Spin–orbit coupling is left out, which can move the gradients at and beside Te. In our tests it moved some heavy elements' by next to nothing, and Bi's in Bi₂Se₃ by over half.", "The remaining notes are on the crystal's structure and ground state.", "The gap in r²SCAN is typically 20 to 30% too narrow, by our tests."], "caution": "Some of these results are doubtful; see the notes after them.", "values": {"sites": {"Li1": {"Vzz_1e21_V_per_m2": -0.102, "asymmetry": 0.53, "isotope": "7Li", "quadrupole_coupling_size_MHz": 0.098, "highest_NQR_line_MHz": 0.051}, "Li2": {"Vzz_1e21_V_per_m2": 0.162, "asymmetry": 0.6, "isotope": "7Li", "quadrupole_coupling_size_MHz": 0.156, "highest_NQR_line_MHz": 0.083}, "Li3": {"Vzz_1e21_V_per_m2": 0.22, "asymmetry": 0.59, "isotope": "7Li", "quadrupole_coupling_size_MHz": 0.212, "highest_NQR_line_MHz": 0.112}, "Li4": {"Vzz_1e21_V_per_m2": -0.27, "asymmetry": 0.39, "isotope": "7Li", "quadrupole_coupling_size_MHz": 0.258, "highest_NQR_line_MHz": 0.132}, "Ti": {"Vzz_1e21_V_per_m2": -2.95, "asymmetry": 0.67, "Vzz_axis": "towards a neighbouring O", "isotope": "49Ti", "quadrupole_coupling_size_MHz": 17.6, "highest_NQR_line_MHz": 3.6}, "Te1": {"Vzz_1e21_V_per_m2": 4.01, "asymmetry": 0.79}, "Te2": {"Vzz_1e21_V_per_m2": 4.54, "asymmetry": 0.32}, "Te3": {"Vzz_1e21_V_per_m2": -17.7, "asymmetry": 0.89}, "O1": {"Vzz_1e21_V_per_m2": 7.24, "asymmetry": 0.24, "isotope": "17O", "quadrupole_coupling_size_MHz": 4.48, "highest_NQR_line_MHz": 1.33}, "O2": {"Vzz_1e21_V_per_m2": 9.15, "asymmetry": 0.44, "isotope": "17O", "quadrupole_coupling_size_MHz": 5.66, "highest_NQR_line_MHz": 1.64}, "O3": {"Vzz_1e21_V_per_m2": 12.0, "asymmetry": 0.26, "isotope": "17O", "quadrupole_coupling_size_MHz": 7.45, "highest_NQR_line_MHz": 2.21}, "O4": {"Vzz_1e21_V_per_m2": 11.8, "asymmetry": 0.33, "isotope": "17O", "quadrupole_coupling_size_MHz": 7.27, "highest_NQR_line_MHz": 2.14}, "O5": {"Vzz_1e21_V_per_m2": 10.4, "asymmetry": 0.77, "isotope": "17O", "quadrupole_coupling_size_MHz": 6.43, "highest_NQR_line_MHz": 1.77}, "O6": {"Vzz_1e21_V_per_m2": 11.4, "asymmetry": 0.91, "isotope": "17O", "quadrupole_coupling_size_MHz": 7.07, "highest_NQR_line_MHz": 1.9}}}, "structure": {"cell": {"a": 4.995, "b": 8.794, "c": 5.128, "beta": 94.95}, "sites": [["Li", "1a", 0, 0, 0], ["Li", "1b", 0, 0.3889, 0.5], ["Li", "1c", 0.5, 0.82, 0], ["Li", "1d", 0.5, 0.5467, 0.5], ["Ti", "1a", 0, 0.5862, 0], ["Te", "1b", 0, 0.771, 0.5], ["Te", "1c", 0.5, 0.2911, 0], ["Te", "1d", 0.5, 0.0907, 0.5], ["O", "2e", 0.1961, 0.6033, 0.6881], ["O", "2e", 0.2188, 0.7434, 0.2102], ["O", "2e", 0.2082, 0.9156, 0.7005], ["O", "2e", 0.2677, 0.4386, 0.1342], ["O", "2e", 0.2826, 0.1348, 0.1453], ["O", "2e", 0.2947, 0.2654, 0.6625]], "relaxed_in": "r²SCAN", "starting_structure": "a calculated one from the Materials Project"}, "ground_state": {"method": "r²SCAN", "program": "dft", "energy_above_hull_meV_per_atom": 44, "magnetic_order": "none"}, "notes_on_the_results": {"notes": ["Where the asymmetry is near 1, Vzz's sign and axis say little."]}, "run_times": {"this_property": ["r²SCAN single point with electric field gradients (20 atoms, 180 k-points): 19 s on 16 vCPUs (Intel Xeon)."]}}